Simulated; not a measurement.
{"material": "amorphous SiO₂/largely crystalline HfO₂ with an oxide layer of 75% Ge and 25% B", "family": "dipole layers between amorphous silica and largely crystalline hafnia", "design": {"dopant": "Ge", "codopant": "B", "share": 25}, "added_cations_1e14_per_cm2": {"B": 1.81, "Ge": 5.44}, "method": "Learned potentials made this structure. NEP89 quenched the two films, and PET-MAD relaxed them, and then, with every mass set to 25 u, melted the middle of the stack at 5000 K, held it at 3200 K for 4.5 ps, cooled it to 1400 K in 9 ps and then to 100 K, and relaxed it. r²SCAN at 500 eV (PAW, Γ point, dipole correction) then relaxed it for up to 12 steps, towards 0.12 eV/Å. Atoms tagged 0 stayed where the potentials put them, and those tagged 2 moved as one body. The undoped stacks' and crystalline oxides' values were calculated beforehand in the DFT code, with the same PAW files. A threshold shift is the vacuum step of a blank, which is the same stack with a layer of HfO₂, less this stack's.", "check_against_measurements": "This method missed its check: for six elements, differences between mean shifts were 0.32 V off, where 0.25 was allowed and predicting no change gives 0.44. That supports a large change's direction, and not its size. The other quantities are unchecked. No measured shift was compared for B. No measured shift was compared for Ge.", "limits": "There is no silicon channel, gate metal or fixed charge, and the layer was put at the interface by hand. The potentials have no explicit long-range electrostatics. PET-MAD's energies favour large dipoles more than r²SCAN's do, so it probably exaggerates differences between layers. The slab's free faces can set its gap. The melt's height is fixed by an assumed volume for each oxide, which the added thickness mostly repeats.", "note": "This is one small glass. Its step scatters from glass to glass by 0.6 to 1.2 V, depending on the layer, so only the mean of many is a prediction. A state's shares are as the DFT code divides it among the atoms, and another division would give other shares.", "zero_of_the_shifts": "The blank only adds HfO₂ to HfO₂, which should shift nothing, yet its vacuum step lies 0.26 ± 0.05 V from that of the stack with no layer, for an unknown cause. So the zero of these shifts is unsure by about that much, and those from the blank were mostly more negative than the measured ones. This layer's mean shift is negative from the blank and positive from the stack with no layer, so the calculation doesn't show which way it moves a threshold.", "threshold_shift_of_all_cells_V": {"mean": -0.161, "standard_error": 0.087, "cells": 124, "mean_from_the_stack_with_no_layer": 0.099}, "r2SCAN": {"vacuum_step_hafnia_less_silica_eV": -1.836, "slab_gap_eV": 3.836, "highest_filled_state_shares": {"O": 0.95, "Si": 0.0, "Hf": 0.03, "Ge": 0.0, "B": 0.02}, "lowest_empty_state_shares": {"O": 0.44, "Si": 0.0, "Hf": 0.48, "Ge": 0.07, "B": 0.0}, "threshold_shift_V": 0.317, "largest_force_left_eV_per_angstrom": 0.192, "dopants": {"B": {"effective_coordination_number": 2.99, "oxygen_bond_angstrom": 1.365, "share_of_its_oxygens_on_Si": 0.2, "share_of_its_oxygens_on_Hf": 0.4}, "Ge": {"effective_coordination_number": 3.97, "oxygen_bond_angstrom": 1.747, "share_of_its_oxygens_on_Si": 0.36, "share_of_its_oxygens_on_Hf": 0.55}}, "Si_O_Si_bridges": 42, "oxygens_on_one_Si": 12, "O_O_bonds": 0}, "structure_from_the_learned_potentials": {"cell_angstrom": [10.5, 10.5, 29.0], "elements": "O Si O Si O O O Si O O Si Si O O Si Si O Si O Si O O O O O O Si O O Si Si O Si O O O O O O O O O Si O Si Si Si Si O O O O O O O O Si Si O O O O Si Si O O Si O O O O Si O O Hf O Hf O O O O O O O Hf Hf O Hf O O O O O O O O O O O Hf O Hf O O O Hf Hf O Hf O Hf O O O O Hf O O O O O Hf Hf Hf O Hf O Hf O O O O O Hf Hf O Hf Hf Hf O Hf O Hf O O Ge O Ge Ge O O B O O Ge O Ge O B O O O O O O O Ge", "tags": "10011010111001110001011000111001110010000001100101111000100010110011111012112111111111122212211122222221211122212221212122211111222121122221112211111111111111111111111", "positions_angstrom": [[6.113, 1.576, 12.503], [8.084, 5.656, 6.534], [2.458, 1.23, 7.731], [1.57, 1.013, 11.845], [4.064, 6.252, 9.91], [4.621, 7.228, 5.439], [2.594, 3.167, 9.72], [8.967, 0.831, 7.119], [1.134, 6.254, 13.273], [5.649, 8.099, 10.321], [3.283, 3.314, 11.177], [7.81, 8.662, 6.736], [7.625, 8.585, 8.369], [8.49, 7.248, 10.467], [1.244, 5.49, 11.885], [6.536, 9.134, 9.489], [8.011, 5.58, 8.163], [2.859, 3.557, 5.701], [8.404, 7.239, 6.207], [8.6, 8.672, 11.291], [5.014, 1.647, 7.177], [3.974, 10.003, 14.126], [8.147, 2.315, 14.144], [6.356, 9.006, 6.104], [0.539, 3.223, 7.899], [4.599, 8.04, 7.903], [6.219, 2.558, 11.211], [9.066, 4.731, 10.057], [3.753, 7.822, 12.15], [5.016, 5.669, 5.854], [3.93, 6.607, 8.329], [7.452, 9.689, 10.714], [1.228, 7.339, 9.213], [2.586, 4.598, 11.875], [9.648, 1.973, 6.17], [4.716, 5.544, 7.431], [9.917, 9.506, 10.873], [10.43, 6.488, 8.887], [6.643, 5.344, 5.769], [5.637, 10.237, 8.693], [2.336, 6.854, 8.087], [2.965, 3.714, 7.313], [6.07, 1.26, 8.324], [7.74, 3.143, 11.418], [4.764, 7.054, 11.15], [10.417, 3.417, 6.38], [4.815, 8.59, 6.373], [8.245, 8.948, 14.353], [9.85, 0.458, 8.413], [10.487, 4.327, 12.012], [6.764, 9.579, 14.049], [1.978, 9.998, 12.232], [1.403, 6.68, 10.748], [3.967, 4.629, 5.106], [7.546, 1.38, 7.677], [0.984, 8.976, 8.978], [6.548, 2.265, 13.939], [3.644, 0.997, 6.588], [3.87, 9.921, 6.158], [9.304, 4.615, 6.15], [4.892, 3.519, 11.229], [1.226, 3.705, 5.398], [8.946, 6.149, 9.352], [8.876, 4.315, 11.548], [8.76, 9.914, 6.331], [3.258, 1.998, 5.342], [0.168, 10.227, 9.614], [5.657, 6.036, 12.01], [6.118, 2.02, 9.714], [8.253, 5.259, 12.678], [1.082, 0.886, 10.278], [2.073, 2.758, 8.265], [1.378, 5.311, 19.626], [3.24, 9.158, 22.072], [8.509, 9.031, 18.146], [8.409, 7.818, 20.197], [1.488, 8.043, 22.357], [6.386, 2.845, 18.171], [8.727, 0.105, 16.964], [9.532, 9.918, 14.471], [10.138, 7.759, 18.224], [0.337, 2.563, 18.085], [4.211, 6.957, 15.425], [5.969, 3.8, 13.868], [3.224, 1.728, 19.79], [3.127, 6.702, 19.676], [1.828, 0.334, 19.416], [10.239, 0.13, 23.46], [8.487, 4.228, 23.886], [4.986, 4.227, 23.893], [5.774, 1.441, 15.133], [8.49, 1.422, 23.835], [1.491, 9.482, 23.884], [5.014, 7.83, 20.189], [8.459, 5.286, 19.583], [3.218, 8.426, 18.445], [10.238, 9.158, 22.071], [8.487, 9.48, 23.886], [4.988, 6.671, 23.836], [3.24, 5.378, 23.462], [10.235, 1.381, 21.875], [3.24, 0.127, 23.463], [1.485, 6.672, 23.829], [8.499, 2.202, 20.14], [1.484, 1.423, 23.832], [10.394, 1.511, 19.663], [10.134, 6.372, 19.678], [0.96, 9.794, 16.701], [6.739, 0.128, 23.462], [3.241, 3.908, 22.071], [8.487, 2.792, 22.36], [6.984, 10.077, 19.055], [6.734, 3.909, 22.073], [3.24, 1.381, 21.88], [4.989, 9.479, 23.889], [1.492, 4.14, 17.883], [6.733, 6.632, 21.88], [1.448, 7.81, 20.214], [6.736, 9.16, 22.07], [1.506, 2.684, 20.331], [10.238, 6.63, 21.876], [8.487, 8.043, 22.36], [6.737, 5.377, 23.464], [1.231, 9.16, 18.523], [5.115, 5.304, 19.488], [5.126, 9.151, 18.576], [4.636, 0.457, 19.047], [10.046, 2.804, 14.127], [1.491, 4.23, 23.886], [3.24, 6.631, 21.878], [4.992, 1.422, 23.838], [6.839, 6.312, 14.591], [8.49, 6.669, 23.83], [6.128, 7.194, 16.103], [6.887, 6.398, 19.843], [10.239, 3.906, 22.071], [4.988, 8.041, 22.361], [1.49, 2.792, 22.359], [10.239, 5.378, 23.459], [2.945, 5.92, 17.851], [6.665, 1.526, 19.651], [5.04, 2.596, 20.347], [4.987, 2.791, 22.363], [6.737, 1.383, 21.878], [10.482, 5.291, 17.256], [10.154, 0.15, 15.947], [10.128, 4.56, 15.016], [5.45, 10.236, 14.972], [6.611, 5.304, 13.247], [3.464, 3.214, 18.325], [0.234, 1.718, 15.537], [10.493, 5.522, 15.891], [8.009, 8.199, 15.824], [6.699, 7.521, 18.084], [3.587, 5.568, 16.241], [0.465, 6.766, 15.489], [5.092, 3.981, 18.289], [2.915, 1.934, 11.933], [1.133, 7.082, 14.342], [2.407, 4.356, 15.944], [5.433, 9.243, 16.475], [9.926, 10.094, 19.213], [8.526, 8.272, 12.866], [5.262, 5.05, 16.804], [0.419, 1.701, 12.716], [1.85, 8.236, 14.35], [2.939, 8.95, 13.205]]}, "structure_after_r2SCAN": {"cell_angstrom": [10.5, 10.5, 29.0], "elements": "O Si O Si O O O Si O O Si Si O O Si Si O Si O Si O O O O O O Si O O Si Si O Si O O O O O O O O O Si O Si Si Si Si O O O O O O O O Si Si O O O O Si Si O O Si O O O O Si O O Hf O Hf O O O O O O O Hf Hf O Hf O O O O O O O O O O O Hf O Hf O O O Hf Hf O Hf O Hf O O O O Hf O O O O O Hf Hf Hf O Hf O Hf O O O O O Hf Hf O Hf Hf Hf O Hf O Hf O O Ge O Ge Ge O O B O O Ge O Ge O B O O O O O O O Ge", "tags": "10011010111001110001011000111001110010000001100101111000100010110011111012112111111111122212211122222221211122212221212122211111222121122221112211111111111111111111111", "positions_angstrom": [[6.118, 1.682, 12.504], [8.084, 5.656, 6.534], [2.458, 1.23, 7.731], [1.542, 1.113, 11.91], [4.051, 6.297, 9.927], [4.621, 7.228, 5.439], [2.566, 3.19, 9.718], [8.967, 0.831, 7.119], [1.242, 6.403, 13.291], [5.764, 8.017, 10.297], [3.241, 3.359, 11.177], [7.81, 8.662, 6.736], [7.625, 8.585, 8.369], [8.515, 7.284, 10.443], [1.191, 5.576, 11.941], [6.55, 9.141, 9.482], [8.011, 5.58, 8.163], [2.859, 3.557, 5.701], [8.404, 7.239, 6.207], [8.617, 8.712, 11.249], [5.014, 1.647, 7.177], [4.204, 10.071, 14.123], [8.158, 2.611, 14.08], [6.356, 9.006, 6.104], [0.539, 3.223, 7.899], [4.599, 8.04, 7.903], [6.171, 2.642, 11.19], [9.132, 4.768, 10.097], [3.666, 8.205, 11.879], [5.016, 5.669, 5.854], [3.93, 6.607, 8.329], [7.459, 9.729, 10.695], [1.224, 7.343, 9.212], [2.463, 4.586, 11.892], [9.648, 1.973, 6.17], [4.716, 5.544, 7.431], [9.931, 9.543, 10.859], [10.43, 6.488, 8.887], [6.643, 5.344, 5.769], [5.637, 10.237, 8.693], [2.336, 6.854, 8.087], [2.965, 3.714, 7.313], [6.07, 1.26, 8.324], [7.659, 3.283, 11.389], [4.691, 7.186, 11.146], [10.417, 3.417, 6.38], [4.815, 8.59, 6.373], [8.43, 9.065, 14.296], [9.85, 0.458, 8.413], [10.331, 4.535, 12.211], [7.019, 9.87, 14.084], [1.87, 10.177, 12.553], [1.365, 6.712, 10.761], [3.967, 4.629, 5.106], [7.546, 1.38, 7.677], [0.984, 8.976, 8.978], [6.555, 2.429, 13.91], [3.644, 0.997, 6.588], [3.87, 9.921, 6.158], [9.304, 4.615, 6.15], [4.846, 3.61, 11.193], [1.226, 3.705, 5.398], [8.951, 6.159, 9.348], [8.759, 4.467, 11.591], [8.76, 9.914, 6.331], [3.258, 1.998, 5.342], [0.193, 10.247, 9.612], [5.312, 6.26, 12.305], [6.082, 2.036, 9.713], [8.005, 5.501, 12.549], [1.108, 0.871, 10.334], [2.073, 2.758, 8.265], [1.588, 5.77, 19.824], [3.504, 9.639, 22.303], [8.778, 9.432, 18.544], [8.664, 8.294, 20.464], [1.752, 8.525, 22.589], [6.66, 3.29, 18.433], [8.923, 0.074, 16.972], [9.794, 9.93, 14.472], [10.422, 8.167, 18.478], [0.622, 2.962, 18.265], [4.488, 7.36, 15.677], [5.852, 3.896, 13.823], [3.483, 2.149, 20.005], [3.399, 7.19, 19.884], [2.073, 0.782, 19.598], [10.503, 0.612, 23.692], [8.751, 4.709, 24.118], [5.25, 4.709, 24.125], [5.871, 1.609, 15.152], [8.754, 1.903, 24.067], [1.754, 9.963, 24.116], [5.29, 8.308, 20.377], [8.708, 5.773, 19.845], [3.482, 8.89, 18.654], [10.502, 9.639, 22.302], [8.751, 9.961, 24.118], [5.252, 7.152, 24.068], [3.504, 5.859, 23.694], [10.499, 1.862, 22.107], [3.504, 0.608, 23.694], [1.749, 7.153, 24.061], [8.765, 2.656, 20.364], [1.748, 1.905, 24.064], [10.675, 1.989, 19.87], [10.396, 6.835, 19.978], [1.206, 10.108, 16.827], [7.002, 0.61, 23.694], [3.505, 4.389, 22.303], [8.751, 3.274, 22.592], [7.231, 10.54, 19.289], [6.998, 4.39, 22.304], [3.504, 1.862, 22.112], [5.253, 9.96, 24.121], [1.714, 4.596, 18.071], [6.997, 7.113, 22.112], [1.715, 8.287, 20.439], [7.0, 9.641, 22.302], [1.776, 3.139, 20.558], [10.502, 7.111, 22.108], [8.751, 8.525, 22.592], [7.001, 5.858, 23.696], [1.497, 9.603, 18.686], [5.369, 5.741, 19.759], [5.402, 9.599, 18.684], [4.895, 0.886, 19.245], [10.076, 3.018, 14.162], [1.755, 4.711, 24.118], [3.504, 7.112, 22.11], [5.256, 1.903, 24.07], [6.794, 6.228, 14.794], [8.754, 7.15, 24.062], [6.45, 7.393, 16.26], [7.114, 6.86, 20.069], [10.503, 4.387, 22.302], [5.252, 8.522, 22.593], [1.754, 3.273, 22.59], [10.503, 5.859, 23.691], [3.189, 6.372, 18.088], [6.922, 1.972, 19.901], [5.29, 3.052, 20.574], [5.251, 3.272, 22.594], [7.001, 1.864, 22.11], [10.673, 5.583, 17.346], [10.335, 0.226, 15.944], [10.264, 4.714, 15.154], [5.646, 10.387, 15.011], [6.45, 5.453, 13.327], [3.708, 3.644, 18.575], [0.196, 1.866, 15.564], [10.634, 5.728, 15.969], [8.173, 8.193, 15.639], [7.006, 7.942, 18.284], [3.839, 5.987, 16.478], [0.571, 6.958, 15.503], [5.335, 4.394, 18.571], [2.936, 1.964, 11.927], [1.293, 7.206, 14.378], [2.655, 4.778, 16.182], [5.723, 9.54, 16.594], [10.188, 10.582, 19.392], [8.592, 8.363, 12.826], [5.483, 5.421, 17.091], [0.427, 1.934, 12.712], [2.141, 8.266, 14.437], [3.046, 9.124, 13.236]]}, "run_times": ["melt and quench of 2 cells with the learned potential PET-MAD, 64 runs (167 atoms): 2,628 to 5,734 s each on 4 vCPUs (AMD EPYC, Intel Xeon).", "r²SCAN relaxation, 127 runs (167 atoms): 89 to 947 s each on 16 vCPUs (AMD EPYC, Intel Xeon).", "HSE06 single point, 4 runs (167 atoms): 550 to 1,149 s each on 16 vCPUs (AMD EPYC, Intel Xeon)."]}